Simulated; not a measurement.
{"formula": "CaZnOS", "space_group": "Cmc2_1", "property": "lattice thermal conductivity", "of": {"temperature_K": 300}, "method": {"name": "the phonons' Boltzmann equation with three-phonon, four-phonon and isotope scattering, and wave-like tunnelling between branches, on forces from r²SCAN", "program": "The DFT code, phono3py 4.13 and FourPhonon 1.3, with our own scripts for the force constants", "known_error": "In our test of r²SCAN near 300 K on 44 crystals that are bonded in three dimensions, it lay typically 13% above single crystals' measured values and 50% above polycrystals', and one in ten was off by a factor of 2."}, "notes": ["The crystal is taken as perfectly ordered, and any mixing of its elements on one kind of site, as in a solid solution, would usually lower the conductivity, and greatly if their masses differ widely.", "The conductivity is a mean over directions, for the perfect lattice as it is at 0 K, whether or not that survives to this temperature.", "The force constants were fitted to the forces in 178 randomly displaced supercells, with Born charges found by perturbation theory with r²SCAN.", "The strongest bonds set the cubic forces' share, which says little of a loosely held atom.", "The carriers' medians are weighted by the heat that each mode carries, and that of the free path needn't be the product of the other two. These medians follow whichever modes still carry the heat, so more scattering can raise them.", "Branches are counted from the lowest at each wavevector.", "The phonons' mesh has 1,350 wavevectors, and a listed mode's share of the heat is that of all its equivalent wavevectors together. The modes nearest Γ also stand for the longer waves that the mesh misses, so their shares, and those of the lowest frequencies, depend on the mesh.", "Tunnelling between branches is in the conductivity, and is left out of the shares of the heat and of the medians.", "Wavevectors q are in the reciprocal axes of the conventional cell. After ≡ comes the shortest equivalent one.", "The remaining notes are on the crystal's structure and ground state.", "The gap in r²SCAN is typically 20 to 30% too narrow, by our tests."], "values": {"conductivity_W_per_m_K": 6.8, "conductivity_by_axis_W_per_m_K": {"a": 7.9, "b": 6.2, "c": 6.3}, "isotopically_pure_conductivity_W_per_m_K": 6.9, "conductivity_in_100_nm_grains_W_per_m_K": 4.2, "conductivity_by_axis_within_one_100_nm_grain_W_per_m_K": {"a": 5.3, "b": 3.2, "c": 3.9}, "frequency_below_which_heat_is_carried_in_100_nm_grains_cm-1": {"50%": 82, "90%": 203}, "percent_of_heat_by_the_lowest_three_branches_in_100_nm_grains": 63, "lattice_thermal_diffusivity_mm2_per_s": 3.3, "isochoric_heat_capacity_MJ_per_m3_K": 2.04, "heat_carriers": {"median_free_path_nm": 41, "median_speed_km_per_s": 2.8, "median_lifetime_ps": 14, "percent_of_heat_capacity_that_carries_half_the_heat": 0.96}, "frequency_below_which_heat_is_carried_cm-1": {"50%": 58, "90%": 165}, "percent_of_heat_by_frequency_cm-1": {"0 to 25": 19, "25 to 50": 24, "50 to 75": 19, "75 to 100": 15, "100 to 125": 6, "125 to 150": 4, "150 to 175": 3, "175 to 200": 3, "200 to 225": 1, "over 225": 5}, "percent_of_heat_by_branch": {"1": 37, "2": 23, "3": 17, "4": 4, "5": 4, "6": 2, "7 to 24": 13}, "modes_that_carry_the_most_heat": [{"branch": 1, "at": "q = (0, 1/5, 0)", "equivalent_wavevectors": 2, "frequency_cm-1": 17, "speed_km_per_s": 3.2, "lifetime_ps": 420, "percent_of_heat": 4.4}, {"branch": 2, "at": "q = (0, 0, 1/9)", "equivalent_wavevectors": 2, "frequency_cm-1": 19, "speed_km_per_s": 2.9, "lifetime_ps": 290, "percent_of_heat": 3.4}, {"branch": 2, "at": "q = (1/15, 1/5, 0)", "equivalent_wavevectors": 4, "frequency_cm-1": 25, "speed_km_per_s": 3.0, "lifetime_ps": 170, "percent_of_heat": 3.1}, {"branch": 1, "at": "q = (1/15, 1/5, 0)", "equivalent_wavevectors": 4, "frequency_cm-1": 23, "speed_km_per_s": 2.9, "lifetime_ps": 150, "percent_of_heat": 2.6}, {"branch": 1, "at": "q = (1/15, 1/5, 1/9)", "equivalent_wavevectors": 8, "frequency_cm-1": 30, "speed_km_per_s": 3.0, "lifetime_ps": 75, "percent_of_heat": 2.5}, {"branch": 1, "at": "q = (1/15, 0, 0)", "equivalent_wavevectors": 2, "frequency_cm-1": 17, "speed_km_per_s": 2.9, "lifetime_ps": 210, "percent_of_heat": 2.2}, {"branch": 1, "at": "q = (0, 0, 1/9)", "equivalent_wavevectors": 2, "frequency_cm-1": 18, "speed_km_per_s": 2.8, "lifetime_ps": 190, "percent_of_heat": 2.0}, {"branch": 3, "at": "q = (0, 1/5, 0)", "equivalent_wavevectors": 2, "frequency_cm-1": 29, "speed_km_per_s": 5.7, "lifetime_ps": 59, "percent_of_heat": 1.9}], "heat_capacity_weighted_anharmonic_linewidth_percent_of_frequency": 1.6, "cubic_forces_at_classical_thermal_displacements_percent_of_harmonic": 21, "four_phonon_percent_of_heat_carrying_phonons_scattering": 6, "tunnelling_percent_of_conductivity": 2}, "structure": {"cell": {"a": 3.75, "b": 13.137, "c": 5.711}, "sites": [["Ca", "4a", 0, 0.1581, 0], ["Zn", "4a", 0, 0.4357, 0.0911], ["O", "4a", 0, 0.4348, 0.4376], ["S", "4a", 0, 0.1671, 0.495]], "relaxed_in": "r²SCAN", "starting_structure": "a calculated one from the Open Quantum Materials Database"}, "ground_state": {"method": "r²SCAN", "program": "dft", "energy_above_hull_meV_per_atom": 24, "magnetic_order": "none"}, "notes_on_the_results": {"notes": ["The conductivity would be 6% higher without four-phonon scattering, and 1% lower in the relaxation-time approximation.", "Our own correction for the longest sound waves, which phono3py's mesh samples poorly, gives 12% of the conductivity.", "The grains' walls are taken to scatter every phonon. The conductivity in grains includes 0.15 W/(m K) of tunnelling, which was calculated again with the walls' scattering added to the modes' widths. The values by axis within one grain include tunnelling.", "By the fitted force constants, the lowest optical mode at Γ is 81 cm⁻¹, moving the atoms mostly along b, with 42% of its kinetic energy on Zn, 31% on Ca and 21% on S; and the lowest mode of the waves that double the cell, at the zone-boundary point q = (1, 0, 0) ≡ (0, 1, 0), is 68 cm⁻¹, moving the atoms mostly along c, with 62% of its kinetic energy on Zn, 14% on Ca, 12% on O and 11% on S. A mode can be low because its atoms are heavy, so these shares needn't show which atom is held most loosely.", "A separate calculation of its harmonic spectrum, by frozen waves, found no imaginary mode at its own wavevectors.", "The remaining notes are on the crystal's structure and ground state.", "Another structure of this formula, one from the Materials Project in space group P6_3mc, lies 19 meV per atom below the crystal."]}, "run_times": {"this_property": ["Drawing of randomly displaced supercells: 2 s on 4 vCPUs (AMD EPYC).", "r²SCAN single point, 178 runs: from 7 s (24 atoms, 2×2×2 k-mesh) to 27 s (40 atoms, 2×2×2 k-mesh) on 4 vCPUs, summing to 46 min.", "r²SCAN single point, 4 runs (40 atoms): from 9 s (12 k-points) to 11 s (10 k-points) on 16 vCPUs, summing to 39 s.", "r²SCAN DFPT permittivity and Born charges with their ground state (8 atoms, 72 k-points, further k-points of its own for the field's response): 43 s on 4 vCPUs (AMD EPYC).", "phono3py and FourPhonon, phonon Boltzmann transport with three-phonon scattering and randomly sampled four-phonon processes, after a fit of force constants to given forces (8 atoms, 1,350 three-phonon q-points): 4.4 min on 16 vCPUs (AMD EPYC).", "Together these used 4.5 vCPU-hours."]}}